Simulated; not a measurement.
{"material": "amorphous Zr₀.₆Pr₀.₄O₁.₈ on monolayer WSe₂", "family": "amorphous insulators on monolayer channels", "design": {"channel": "WSe2", "host": "Zr", "guest": "Pr", "share": 0.4, "nitrogen": 0}, "what": "one cell of amorphous Zr₀.₆Pr₀.₄O₁.₈", "formula": "Pr14Zr21O63", "method": "Quenched from the melt with the learned potential PET-MAD, which also gave the vibrations, and relaxed with its cell in r²SCAN (our DFT code). The gap with vibrations is from one snapshot, so its difference from the gap at rest is noisy. A gap is at Γ. It passes over one filled level for every 20 anions, and up to as many empty ones that are spread over fewer than ten atoms. The optical permittivity is from r²SCAN in VASP.", "check_against_measurements": {"summary": "This method failed its check, against 20 barriers for holes by photoemission on MoS₂ and WS₂ of one or more layers. A change of insulator was 1.31 eV off (root mean square), where 0.5 was allowed and predicting no change gives 1.28. The values were 1.0 eV off, and the worst, one each of TiO₂ and ZnO, 2.5 eV. Three changes of channel on silica were 0.95 eV off, against 0.57. Six conduction edges by internal photoemission were from 0.4 eV too low to 1.4 eV too high. These figures are from before hydrogen was tethered to the anions in the melt. The channel's gap, which the barrier for electrons subtracts, is unchecked, as are the density, the permittivity and the bonds.", "properties": {}}, "known_limit": "Where our DFT code holds a lanthanide's 4f shell in the core, it uses pslibrary's PAW files with an added f projector. That projector was set by agreement with VASP, so a repeat in VASP isn't wholly independent.", "caveats": ["The learned potential treated Pr as La. DFT has Pr with its 4f shell in the core, so the edges leave out any 4f levels.", "By our own rule, a cell is partly crystallised if its cations' strongest Bragg peak is over half a perfect crystal's. Glassy ones have 0.15 to 0.4 of it, and some lie between.", "The hybrid's gaps of these glasses can miss those of real films by about 2 eV either way. Silica's is 9.9 eV against a measured 8.9 (Afanas'ev and Stesmans, 2000)."], "quench_ps": 13.8, "partly_crystallised": false, "density_g_cm3": 5.632, "optical_permittivity_zz": 4.223, "gap_ev": {"r2scan": 3.951, "hse06": 4.962, "dielectric_dependent_pbe0": 5.602, "dielectric_dependent_pbe0_with_vibrations": 5.569}, "cations": {"Pr": {"anions_around": 7.0, "median_bond_angstrom": 2.456}, "Zr": {"anions_around": 6.095, "median_bond_angstrom": 2.118}}, "largest_force_left_ev_angstrom": 0.218, "structure_from_learned_potential": {"lattice_angstrom": [[11.424, 0.0, 0.0], [0.0, 11.424, 0.0], [0.0, 0.0, 11.424]], "sites_fractional": [["O", 0.2042, 0.2015, 0.2246], ["Pr", 0.568, 0.0337, 0.1072], ["Zr", 0.9507, 0.3882, 0.9351], ["Pr", 0.2238, 0.0607, 0.553], ["O", 0.2478, 0.936, 0.7325], ["O", 0.0456, 0.1128, 0.392], ["O", 0.2607, 0.448, 0.881], ["Pr", 0.6684, 0.5641, 0.0435], ["Pr", 0.2494, 0.0068, 0.9232], ["Zr", 0.1067, 0.0413, 0.2286], ["O", 0.2926, 0.2338, 0.4469], ["O", 0.2078, 0.8523, 0.5202], ["Zr", 0.8105, 0.2784, 0.1626], ["Zr", 0.4287, 0.321, 0.5363], ["O", 0.6148, 0.5128, 0.8325], ["O", 0.7415, 0.1405, 0.0823], ["O", 0.9639, 0.6691, 0.3135], ["O", 0.3524, 0.2015, 0.6641], ["Zr", 0.3947, 0.7788, 0.04], ["O", 0.5741, 0.4402, 0.5321], ["Zr", 0.9388, 0.2015, 0.6815], ["Pr", 0.7554, 0.8267, 0.5551], ["O", 0.2771, 0.6824, 0.7193], ["O", 0.5863, 0.8514, 0.6878], ["O", 0.5066, 0.546, 0.2843], ["Zr", 0.508, 0.3687, 0.1945], ["O", 0.0566, 0.663, 0.8247], ["O", 0.0658, 0.4856, 0.0342], ["O", 0.7835, 0.3588, 0.6698], ["Zr", 0.2498, 0.5963, 0.5598], ["O", 0.5198, 0.4196, 0.0221], ["O", 0.4188, 0.9666, 0.5659], ["Zr", 0.7101, 0.3616, 0.8242], ["O", 0.8661, 0.5181, 0.8427], ["O", 0.2594, 0.0141, 0.34], ["O", 0.0735, 0.6597, 0.5651], ["Pr", 0.0576, 0.8439, 0.6943], ["O", 0.9854, 0.047, 0.7622], ["O", 0.2443, 0.2133, 0.8832], ["O", 0.4065, 0.6214, 0.9344], ["O", 0.7761, 0.9108, 0.3619], ["Zr", 0.3916, 0.8332, 0.676], ["O", 0.8316, 0.1202, 0.5583], ["O", 0.4866, 0.0187, 0.2944], ["O", 0.6917, 0.6627, 0.4715], ["Pr", 0.9592, 0.5066, 0.6521], ["O", 0.8549, 0.2357, 0.8437], ["O", 0.0849, 0.8649, 0.2636], ["Pr", 0.1001, 0.3209, 0.4086], ["O", 0.8657, 0.771, 0.7297], ["O", 0.1447, 0.4877, 0.2738], ["Zr", 0.8911, 0.7013, 0.8977], ["O", 0.8712, 0.6296, 0.0858], ["O", 0.7162, 0.7073, 0.9082], ["O", 0.3532, 0.4895, 0.4481], ["O", 0.7772, 0.3875, 0.0018], ["O", 0.6526, 0.0068, 0.8877], ["O", 0.6817, 0.3923, 0.2117], ["Pr", 0.9054, 0.0662, 0.966], ["O", 0.5534, 0.2854, 0.8197], ["O", 0.9677, 0.2601, 0.0618], ["O", 0.1051, 0.0509, 0.0507], ["O", 0.1135, 0.2111, 0.6335], ["O", 0.9627, 0.8802, 0.5078], ["Zr", 0.3141, 0.5582, 0.2789], ["Zr", 0.2235, 0.3178, 0.7379], ["Zr", 0.4545, 0.4525, 0.8589], ["Zr", 0.9911, 0.5342, 0.1989], ["O", 0.2272, 0.7746, 0.9699], ["Pr", 0.3771, 0.8593, 0.3687], ["Zr", 0.221, 0.6268, 0.8794], ["O", 0.3788, 0.4237, 0.6884], ["Pr", 0.2063, 0.3147, 0.0584], ["O", 0.9441, 0.3425, 0.527], ["Pr", 0.8812, 0.8243, 0.1947], ["O", 0.2307, 0.6724, 0.393], ["Pr", 0.5291, 0.1034, 0.7141], ["O", 0.372, 0.9526, 0.0741], ["O", 0.486, 0.2885, 0.3542], ["Zr", 0.3705, 0.155, 0.2973], ["O", 0.0415, 0.3592, 0.7855], ["O", 0.1633, 0.4476, 0.5991], ["O", 0.4339, 0.8597, 0.8543], ["O", 0.9117, 0.8542, 0.9868], ["O", 0.9275, 0.0257, 0.2098], ["O", 0.3376, 0.427, 0.1667], ["Zr", 0.614, 0.8439, 0.8654], ["O", 0.5713, 0.8172, 0.0511], ["O", 0.3589, 0.7151, 0.2009], ["O", 0.426, 0.7044, 0.536], ["Zr", 0.8745, 0.0545, 0.3922], ["Zr", 0.5402, 0.5854, 0.4562], ["Pr", 0.7311, 0.3119, 0.4764], ["O", 0.923, 0.3944, 0.264], ["O", 0.7893, 0.1906, 0.3226], ["O", 0.569, 0.2117, 0.564], ["O", 0.4446, 0.2057, 0.139], ["Zr", 0.0776, 0.7734, 0.4165]]}, "structure_after_r2scan": {"lattice_angstrom": [[11.531, 0.03, -0.722], [0.03, 11.296, -0.077], [-0.722, -0.077, 11.129]], "sites_fractional": [["O", 0.2387, 0.1521, 0.1664], ["Pr", 0.6168, 0.042, 0.1568], ["Zr", 0.9311, 0.386, 0.9082], ["Pr", 0.2252, 0.0547, 0.5378], ["O", 0.2418, 0.9508, 0.7635], ["O", 0.0632, 0.1095, 0.369], ["O", 0.263, 0.4492, 0.8848], ["Pr", 0.6729, 0.5854, 0.012], ["Pr", 0.2692, 0.0141, 0.9669], ["Zr", 0.1151, 0.0197, 0.2127], ["O", 0.2941, 0.2273, 0.428], ["O", 0.1894, 0.844, 0.552], ["Zr", 0.7915, 0.3075, 0.1686], ["Zr", 0.42, 0.3199, 0.5488], ["O", 0.6016, 0.4933, 0.8245], ["O", 0.7522, 0.1745, 0.0622], ["O", 0.9566, 0.6549, 0.2881], ["O", 0.3395, 0.2011, 0.6576], ["Zr", 0.4364, 0.7679, 0.0602], ["O", 0.5842, 0.4428, 0.5813], ["Zr", 0.9324, 0.2022, 0.6603], ["Pr", 0.7416, 0.8892, 0.5546], ["O", 0.2508, 0.6662, 0.7406], ["O", 0.6519, 0.9473, 0.7231], ["O", 0.5012, 0.5393, 0.3296], ["Zr", 0.516, 0.3813, 0.2148], ["O", 0.0496, 0.7131, 0.8415], ["O", 0.0732, 0.5086, 0.0025], ["O", 0.7947, 0.3443, 0.6341], ["Zr", 0.241, 0.5826, 0.5725], ["O", 0.5679, 0.4112, 0.0529], ["O", 0.4093, 0.9462, 0.595], ["Zr", 0.6628, 0.3497, 0.7452], ["O", 0.8675, 0.5293, 0.8018], ["O", 0.2755, 0.9955, 0.338], ["O", 0.0627, 0.6434, 0.5513], ["Pr", 0.0465, 0.8689, 0.6953], ["O", 0.9576, 0.0512, 0.7567], ["O", 0.2555, 0.2106, 0.8887], ["O", 0.4537, 0.6049, 0.9734], ["O", 0.7659, 0.9259, 0.3065], ["Zr", 0.349, 0.8229, 0.7025], ["O", 0.8235, 0.0978, 0.5308], ["O", 0.5163, 0.026, 0.3505], ["O", 0.604, 0.7443, 0.4802], ["Pr", 0.9482, 0.4904, 0.6156], ["O", 0.8177, 0.2578, 0.8341], ["O", 0.0766, 0.8525, 0.2569], ["Pr", 0.0963, 0.3181, 0.397], ["O", 0.8604, 0.7768, 0.6865], ["O", 0.1501, 0.4776, 0.2462], ["Zr", 0.8706, 0.7053, 0.8555], ["O", 0.8843, 0.656, 0.0424], ["O", 0.6955, 0.7005, 0.8456], ["O", 0.3499, 0.4831, 0.4623], ["O", 0.8329, 0.4388, 0.0476], ["O", 0.5925, 0.0248, 0.9464], ["O", 0.6899, 0.3922, 0.2794], ["Pr", 0.9, 0.0825, 0.9593], ["O", 0.5337, 0.2817, 0.8397], ["O", 0.008, 0.2624, 0.0193], ["O", 0.0937, 0.9937, 0.0308], ["O", 0.1049, 0.188, 0.6278], ["O", 0.9572, 0.8926, 0.4801], ["Zr", 0.3135, 0.5611, 0.2859], ["Zr", 0.2173, 0.3076, 0.7359], ["Zr", 0.4537, 0.4373, 0.8855], ["Zr", 0.985, 0.5285, 0.1641], ["O", 0.2646, 0.7664, 0.9837], ["Pr", 0.4192, 0.8559, 0.3924], ["Zr", 0.1938, 0.6249, 0.9037], ["O", 0.3654, 0.4248, 0.6947], ["Pr", 0.2017, 0.3287, 0.0505], ["O", 0.9362, 0.315, 0.4972], ["Pr", 0.8705, 0.8249, 0.1641], ["O", 0.2243, 0.668, 0.3986], ["Pr", 0.5044, 0.0906, 0.7563], ["O", 0.4227, 0.9412, 0.1074], ["O", 0.4927, 0.2894, 0.3821], ["Zr", 0.3865, 0.1427, 0.2982], ["O", 0.0325, 0.3503, 0.7679], ["O", 0.1507, 0.4286, 0.5842], ["O", 0.4596, 0.8376, 0.8545], ["O", 0.8283, 0.8785, 0.9501], ["O", 0.9313, 0.0267, 0.1816], ["O", 0.3507, 0.4399, 0.1586], ["Zr", 0.6456, 0.8693, 0.8843], ["O", 0.6248, 0.7894, 0.0709], ["O", 0.3794, 0.7144, 0.2208], ["O", 0.4032, 0.6882, 0.581], ["Zr", 0.8892, 0.0471, 0.3664], ["Zr", 0.5255, 0.5907, 0.5037], ["Pr", 0.6991, 0.2685, 0.4568], ["O", 0.9463, 0.3768, 0.2482], ["O", 0.7759, 0.1724, 0.2975], ["O", 0.5747, 0.2234, 0.6195], ["O", 0.4821, 0.2052, 0.1662], ["Zr", 0.0706, 0.763, 0.4134]]}, "run_times": ["r²SCAN and HSE06 on the channel in our DFT code, 2 runs (3 to 12 atoms): 24 to 45 s each on 16 vCPUs (AMD EPYC, Intel Xeon).", "melt, quench and vibrations of the glass with PET-MAD, 6 runs (98 atoms): 1,494 to 2,670 s each on 4 vCPUs (AMD EPYC).", "r²SCAN relaxation of the glass in our DFT code, 6 runs (98 atoms): 124 to 771 s each on 16 vCPUs (AMD EPYC, Intel Xeon).", "levels of the glass in our DFT code, once with HSE06 and twice with dielectric-dependent PBE0, 6 runs (98 atoms): 216 to 422 s each on 16 vCPUs (AMD EPYC, Intel Xeon).", "melt and quench of the film with PET-MAD, 16 runs (124 atoms): 1,286 to 2,872 s each on 4 vCPUs (AMD EPYC, Intel Xeon).", "relaxation of the sheet on the film with PET-MAD and D3, 16 runs (160 atoms): 384 to 839 s each on 4 vCPUs (AMD EPYC).", "r²SCAN+rVV10 relaxation of the stack in our DFT code, 16 runs (160 atoms): 88 to 340 s each on 16 vCPUs (AMD EPYC, Intel Xeon)."]}